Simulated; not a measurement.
{"series": "Guests making the same hops into vacancies of amorphous ZrB₂, in which only the guest changes", "guest": "Hf", "host": "amorphous ZrB₂", "what": "One Hf atom on a site of Zr, hopping into a vacancy of that site's element beside it. A real glass needn't diffuse by vacancies, which can close up, above all when it's warm.", "method": "Plane-wave PAW DFT in our DFT code, in neutral cells at the host's own lattice, with a Gaussian smearing of 0.1 eV and no vibrational terms. r²SCAN relaxed the atoms to about 0.025 eV/Å, and ran climbing-image elastic bands to 0.06, at the one k-point (¼, ¼, ¼) and without the program's default test that a top has only one unstable direction. Its energies are single points with a search for lower electronic states, on a shifted 2×2×2 mesh, with a smooth cutoff centred on 510 eV, and are extrapolated to no smearing. PBEsol and RPBE have the same structures, scaled to the host's volume in that functional, with no relaxation or search of their own, so a very low barrier can come out negative. They start from r²SCAN's state, or for a foreign guest from V to Ni afresh, with a moment on it.", "search": "The learned potential PET-MAD-S 1.6 tried 24 random vacancies, each with up to three of its nearest like atoms. 23 stayed open at both ends of a hop with a barrier, and each took its easiest such hop. r²SCAN ran 12 of them for the host's own atom, and these are among those that it confirmed. So they aren't a fair sample of all its sites, and probably favour that atom over a guest. A guest starts from that atom's band. The potential also relaxed three bowed paths for it, and r²SCAN ran the lowest that went another way, if that was about as low. Other neighbours' hops, and the vacancy's way back round the guest, weren't tried.", "definitions": "The substitution energy is that of exchanging a host atom for the guest, with both elements as reservoirs. It and the binding count from any lower state to which the host relaxed once its atom was put back (host_settled_by_eV). A vacancy's formation energy is against its own element too. The binding is positive where the guest makes the vacancy cheaper to form. The barrier is the path's top over its start. The activation over the host's own atom is the guest's barrier, less that atom's on the same hop and less the binding. An element's reference is its crystal, relaxed in each functional: hexagonal close-packed Hf; hexagonal close-packed Zr. A rate is (kT/h) exp(−barrier/kT), with that prefactor assumed, for a guest that is already at the start. It ignores the hop back, and so is no rate of diffusion. Neighbours lie within 0.45 Å of the sum of the two covalent radii. Charges and volumes are Bader's, and are null where the program warned of unstable basins at or beside the guest, and for Be, whose charges proved erratic. Moments are Hirshfeld's, and in a host that is otherwise no magnet a small one on the cell alone may be an artefact. atoms_near lists those within 3.6 Å of the guest, by their x, y and z from it in Å. band is at the one k-point, and gives each image's distance of the guest from its start in Å, and its energy in eV. Of the other bands, an unfinished one was usually stopped as too high, so its top is no saddle, and one to no well ends under 0.05 eV below its top. band's_warnings are the program's own codes. estimated_change_at_a_relaxed_volume_eV comes from the pressures and the bulk modulus, and isn't included in any value.", "lab_check": "This sort of host hasn't been checked. In metallic glasses, changes between guests in the main method's mean activation over the host's own atom missed those in measured activation energies of diffusion by 105% of their size.", "known_errors": "Sites differ, and one guest's barriers in one host scatter by a median 60% of their mean. A missed path leaves a barrier too high. Twice as many bowed paths from another seed moved 48 barriers by a mean of 0.000 eV (0.0% of their mean size). Going from the one k-point to the mesh moved 1309 barriers of voids and vacancies by a mean of 0.05 eV (5% of their mean size), and a 3×3×3 mesh then moved 16 voids' barriers by a mean of 0.02 eV (1% of their mean size). VASP's r²SCAN, on the same structures, differed from 23 barriers by a mean of 0.005 eV (0.5% of their mean size). The test of a top's order left 13 voids' barriers unchanged, 12 of them in metallic glasses. Three more, in trial cells of nitrides, gave no comparison, as the repeat found a lower start. No larger cell was tried.", "the_host": {"cells": "3 periodic cells with no surface, chosen from four or five for a low energy and no strong Bragg peak, though so small a cell can be partly ordered or demixed. Learned potentials quenched them from the melt (NEP89, under 1 GPa, at about 9 and 40 K/ps). The learned PET-MAD-S 1.6 annealed each briefly and kept whichever of 600 or more local disturbances, swaps of unlike atoms among them, lowered it, and r²SCAN relaxed it to about zero stress. Such a glass can still settle further, and a deposited film can be more porous, less pure or crystalline.", "atoms_in_a_cell": {"B": 80, "Zr": 40}, "in_r²SCAN_without_spin": {"density_g_cm3": 5.58, "one_cell's_rough_bulk_modulus_GPa": 190, "states_at_the_Fermi_level_per_eV_and_atom": 0.25, "mean_Bader_charges_e": {"B": -0.79, "Zr": 1.57}}}, "over_the_hops": {"on_Zr_sites": {"substitution_energy_eV": {"count": 4, "mean": {"r²SCAN": 0.09, "PBEsol": 0.09, "RPBE": 0.11}, "r²SCAN's_range": [-0.07, 0.24], "r²SCAN's_standard_error": 0.08, "methods'_agreement_beyond_0.05_eV": {"on_each_member's_sign": {"agree": 2, "disagree": 0, "too_close_to_tell": 2}, "on_each_pair's_order": {"agree": 4, "disagree": 0, "too_close_to_tell": 2}}}, "binding_to_the_vacancy_eV": {"count": 4, "mean": {"r²SCAN": -0.02, "PBEsol": -0.02, "RPBE": -0.01}, "r²SCAN's_range": [-0.03, -0.01], "r²SCAN's_standard_error": 0.0, "methods'_agreement_beyond_0.05_eV": {"on_each_member's_sign": {"agree": 0, "disagree": 0, "too_close_to_tell": 4}, "on_each_pair's_order": {"agree": 0, "disagree": 0, "too_close_to_tell": 6}}}, "barrier_eV": {"count": 4, "mean": {"r²SCAN": 1.47, "PBEsol": 1.54, "RPBE": 1.46}, "r²SCAN's_range": [1.19, 1.76], "r²SCAN's_standard_error": 0.15, "methods'_agreement_beyond_0.05_eV": {"on_each_member's_sign": {"agree": 4, "disagree": 0}, "on_each_pair's_order": {"agree": 4, "disagree": 0, "too_close_to_tell": 2}}}, "activation_over_the_host's_own_atom_eV": {"count": 4, "mean": {"r²SCAN": 0.19, "PBEsol": 0.16, "RPBE": 0.15}, "r²SCAN's_range": [0.07, 0.39], "r²SCAN's_standard_error": 0.07, "methods'_agreement_beyond_0.05_eV": {"on_each_member's_sign": {"agree": 4, "disagree": 0}, "on_each_pair's_order": {"agree": 4, "disagree": 0, "too_close_to_tell": 2}}}}}, "hops": [{"hop": 1, "cell": 1, "between_sites_of": "Zr", "barrier_eV": {"r²SCAN": 1.19, "PBEsol": 1.27, "RPBE": 1.19}, "end_over_start_eV": {"r²SCAN": -1.19, "PBEsol": -1.08, "RPBE": -1.08}, "substitution_energy_eV": {"r²SCAN": 0.24, "PBEsol": 0.22, "RPBE": 0.22}, "binding_to_the_vacancy_eV": {"r²SCAN": -0.03, "PBEsol": -0.03, "RPBE": -0.02}, "activation_over_the_host's_own_atom_eV": {"r²SCAN": 0.13, "PBEsol": 0.1, "RPBE": 0.1}, "barrier_of_the_host's_own_atom_eV": {"r²SCAN": 1.09, "PBEsol": 1.2, "RPBE": 1.11}, "vacancy's_formation_energy_with_no_guest_eV": {"r²SCAN": 4.15, "PBEsol": 4.43, "RPBE": 3.87}, "log10_of_the_hop's_rate_per_s": {"100 °C": {"r²SCAN": -3.2, "PBEsol": -4.3, "RPBE": -3.2, "spread": 1.1}, "400 °C": {"r²SCAN": 4.2, "PBEsol": 3.6, "RPBE": 4.2, "spread": 0.6}}, "in_r²SCAN": {"with_no_vacancy": {"distance_from_the_site_Å": 0.1, "neighbours": {"B": {"count": 9, "shortest_Å": 2.46, "mean_Å": 2.61}, "Zr": {"count": 7, "shortest_Å": 3.03, "mean_Å": 3.29}}, "charge_e": 1.57, "volume_Å³": 14.2, "moment_μB": 0.0}, "at_the_start": {"neighbours": {"B": {"count": 9, "shortest_Å": 2.47, "mean_Å": 2.61}, "Zr": {"count": 6, "shortest_Å": 3.11, "mean_Å": 3.32}}, "charge_e": 1.64, "volume_Å³": 14.6, "moment_μB": 0.0, "atoms_near": "B -1.04 -0.36 -2.22; B -0.36 -1.89 -1.59; B 1.14 1.21 1.92; B 1.30 -2.00 -0.94; B 2.35 -0.64 -0.83; B -2.03 -1.17 -1.11; B 1.86 0.85 -1.63; B -1.65 2.07 -0.17; B 0.11 -2.95 -0.10; B 0.57 0.10 3.05; Zr 2.14 -1.32 1.83; B -0.29 -1.33 2.87; Zr 0.18 3.15 0.72; Zr -3.31 0.38 0.22; B -2.06 2.20 1.51; Zr 3.01 1.49 0.38; B -1.69 -0.38 2.93; Zr -1.93 -2.51 1.28; Zr 1.12 -0.76 -3.15"}, "at_the_top": {"neighbours": {"B": {"count": 8, "shortest_Å": 2.19, "mean_Å": 2.64}, "Zr": {"count": 5, "shortest_Å": 2.92, "mean_Å": 3.36}}, "charge_e": 1.68, "volume_Å³": 15.2, "moment_μB": 0.0, "atoms_near": "B -0.84 -1.62 -1.22; B -1.67 1.15 1.16; B 2.23 -0.43 -0.61; B -1.21 2.35 -0.01; B -2.46 1.06 -0.26; B -1.79 -2.26 -0.01; Zr 0.27 2.13 1.98; B 2.63 1.15 -0.69; B -0.14 -3.00 -0.42; B 0.45 3.03 -0.21; B -0.93 -0.93 -2.78; B 2.32 0.35 -2.17; Zr 1.38 -2.00 -2.11; B 2.61 -1.88 0.24; B 1.24 0.08 3.02; B 2.15 2.48 0.27; Zr -3.12 -0.73 1.34; Zr 3.17 0.29 1.49; B 1.54 -3.21 0.11"}, "moving_most_across_the_top": "the guest", "at_the_end": {"neighbours": {"B": {"count": 12, "shortest_Å": 2.4, "mean_Å": 2.57}, "Zr": {"count": 6, "shortest_Å": 3.11, "mean_Å": 3.3}}, "charge_e": 1.73, "volume_Å³": 12.9, "moment_μB": 0.0}, "jump_Å": 2.96, "neighbours_left_behind": 10, "other_atoms_that_moved_over_1_Å": [], "band": [[0.0, 0.0], [0.3, 0.2], [0.9, 0.9], [1.6, 1.3], [2.1, 0.76], [2.7, -0.69], [3.0, -1.11]], "moved_with_spin": false, "rise_in_the_cell's_pressure_from_start_to_top_GPa": 0.57, "estimated_change_at_a_relaxed_volume_eV": {"barrier": 0.02}}}, {"hop": 2, "cell": 1, "between_sites_of": "Zr", "barrier_eV": {"r²SCAN": 1.76, "PBEsol": 1.99, "RPBE": 1.76}, "end_over_start_eV": {"r²SCAN": -0.08, "PBEsol": 0.01, "RPBE": 0.0}, "substitution_energy_eV": {"r²SCAN": 0.22, "PBEsol": 0.2, "RPBE": 0.21}, "binding_to_the_vacancy_eV": {"r²SCAN": -0.01, "PBEsol": -0.01, "RPBE": -0.02}, "activation_over_the_host's_own_atom_eV": {"r²SCAN": 0.07, "PBEsol": 0.06, "RPBE": 0.06}, "barrier_of_the_host's_own_atom_eV": {"r²SCAN": 1.7, "PBEsol": 1.94, "RPBE": 1.72}, "vacancy's_formation_energy_with_no_guest_eV": {"r²SCAN": 3.8, "PBEsol": 4.2, "RPBE": 3.57}, "log10_of_the_hop's_rate_per_s": {"100 °C": {"r²SCAN": -10.8, "PBEsol": -14.0, "RPBE": -10.8, "spread": 3.2}, "400 °C": {"r²SCAN": 0.0, "PBEsol": -1.7, "RPBE": 0.0, "spread": 1.7}}, "in_r²SCAN": {"with_no_vacancy": {"distance_from_the_site_Å": 0.0, "neighbours": {"B": {"count": 10, "shortest_Å": 2.52, "mean_Å": 2.62}, "Zr": {"count": 7, "shortest_Å": 3.13, "mean_Å": 3.26}}, "charge_e": 1.54, "volume_Å³": 14.2, "moment_μB": 0.0}, "at_the_start": {"neighbours": {"B": {"count": 10, "shortest_Å": 2.5, "mean_Å": 2.61}, "Zr": {"count": 6, "shortest_Å": 3.1, "mean_Å": 3.26}}, "charge_e": 1.56, "volume_Å³": 14.5, "moment_μB": 0.0, "atoms_near": "B 0.77 -1.71 1.66; B -2.29 0.65 0.80; B -2.38 -0.50 -0.65; B -1.42 -0.03 -2.14; B 1.69 1.67 0.98; B 0.58 -2.52 0.19; B -1.43 0.20 2.16; B 0.30 -0.43 2.59; B -0.47 1.56 -2.27; B 1.06 1.18 2.37; Zr -1.90 -2.11 1.24; Zr 1.89 2.16 -1.28; Zr -0.86 2.80 1.21; Zr -1.00 -2.52 -1.73; B 2.48 -2.07 -0.57; Zr 0.98 -0.30 -3.19; B -0.34 3.12 -1.37; B -0.39 1.09 3.23; Zr -2.70 1.95 -1.23"}, "at_the_top": {"neighbours": {"B": {"count": 6, "shortest_Å": 2.2, "mean_Å": 2.42}, "Zr": {"count": 7, "shortest_Å": 3.06, "mean_Å": 3.58}}, "charge_e": 1.53, "volume_Å³": 16.8, "moment_μB": 0.0, "atoms_near": "B -0.81 -1.53 1.37; B 1.16 -1.77 -1.10; B 0.08 2.31 0.70; B -0.43 1.42 1.96; B -1.18 -0.10 2.17; B -1.14 -2.30 -0.13; Zr 0.34 2.54 -1.68; B 1.71 2.54 0.37; B 2.70 -1.61 -0.44; Zr 2.24 0.08 -2.24; B 0.53 -1.74 -2.61; B 1.26 2.23 2.09; B -0.15 -3.08 -1.52; Zr 1.08 -3.18 0.74; B -2.94 0.59 1.72"}, "moving_most_across_the_top": "the guest", "at_the_end": {"neighbours": {"B": {"count": 11, "shortest_Å": 2.48, "mean_Å": 2.63}, "Zr": {"count": 8, "shortest_Å": 3.25, "mean_Å": 3.54}}, "charge_e": 1.71, "volume_Å³": 14.6, "moment_μB": 0.0}, "jump_Å": 3.2, "neighbours_left_behind": 11, "other_atoms_that_moved_over_1_Å": [], "band": [[0.0, 0.0], [0.0, 0.04], [0.4, 0.63], [1.1, 1.47], [1.7, 1.89], [2.3, 1.43], [2.8, 0.38], [3.2, -0.02]], "moved_with_spin": false, "rise_in_the_cell's_pressure_from_start_to_top_GPa": 0.8, "estimated_change_at_a_relaxed_volume_eV": {"barrier": 0.0}}}, {"hop": 3, "cell": 2, "between_sites_of": "Zr", "barrier_eV": {"r²SCAN": 1.7, "PBEsol": 1.86, "RPBE": 1.71}, "end_over_start_eV": {"r²SCAN": -1.39, "PBEsol": -1.45, "RPBE": -1.28}, "substitution_energy_eV": {"r²SCAN": -0.03, "PBEsol": -0.02, "RPBE": 0.02}, "binding_to_the_vacancy_eV": {"r²SCAN": -0.03, "PBEsol": -0.02, "RPBE": -0.02}, "activation_over_the_host's_own_atom_eV": {"r²SCAN": 0.19, "PBEsol": 0.17, "RPBE": 0.15}, "barrier_of_the_host's_own_atom_eV": {"r²SCAN": 1.54, "PBEsol": 1.71, "RPBE": 1.58}, "vacancy's_formation_energy_with_no_guest_eV": {"r²SCAN": 5.12, "PBEsol": 5.4, "RPBE": 4.78}, "log10_of_the_hop's_rate_per_s": {"100 °C": {"r²SCAN": -10.1, "PBEsol": -12.2, "RPBE": -10.2, "spread": 2.1}, "400 °C": {"r²SCAN": 0.4, "PBEsol": -0.8, "RPBE": 0.4, "spread": 1.2}}, "in_r²SCAN": {"with_no_vacancy": {"distance_from_the_site_Å": 0.0, "neighbours": {"B": {"count": 10, "shortest_Å": 2.37, "mean_Å": 2.51}, "Zr": {"count": 6, "shortest_Å": 2.97, "mean_Å": 3.23}}, "charge_e": 1.56, "volume_Å³": 12.9, "moment_μB": 0.0}, "at_the_start": {"neighbours": {"B": {"count": 10, "shortest_Å": 2.37, "mean_Å": 2.51}, "Zr": {"count": 5, "shortest_Å": 2.99, "mean_Å": 3.22}}, "charge_e": 1.6, "volume_Å³": 13.2, "moment_μB": 0.0, "atoms_near": "B 1.23 0.80 -1.87; B 1.97 -0.64 -1.27; B 0.37 1.45 1.93; B 1.25 0.03 2.12; B -2.20 -0.95 0.61; B -0.91 -2.08 1.12; B -0.04 1.94 -1.69; B -0.86 2.42 -0.30; B 0.01 -2.58 -0.32; B -1.14 1.94 1.33; Zr -2.62 0.78 -1.20; Zr 2.85 0.94 0.53; Zr -1.15 -0.28 2.81; Zr 0.01 -1.75 -2.71"}, "at_the_top": {"neighbours": {"B": {"count": 7, "shortest_Å": 2.16, "mean_Å": 2.53}, "Zr": {"count": 7, "shortest_Å": 3.0, "mean_Å": 3.55}}, "charge_e": 1.66, "volume_Å³": 14.8, "moment_μB": 0.0, "atoms_near": "B -1.03 -1.78 -0.68; B 1.26 0.42 -1.78; B 0.50 1.14 1.92; B -1.85 -1.21 0.83; B 0.38 1.83 -1.98; B -0.39 2.47 1.54; B -2.97 0.00 0.30; Zr 2.11 2.12 0.22; B 2.86 0.05 -1.10; B 0.36 -2.88 -1.03; Zr -1.93 0.71 2.36; Zr -0.83 -0.78 -2.96; B 2.13 0.64 2.29; B -1.51 -1.73 2.46"}, "moving_most_across_the_top": "the guest", "at_the_end": {"neighbours": {"B": {"count": 12, "shortest_Å": 2.42, "mean_Å": 2.67}, "Zr": {"count": 8, "shortest_Å": 3.34, "mean_Å": 3.58}}, "charge_e": 1.86, "volume_Å³": 13.2, "moment_μB": 0.0}, "jump_Å": 3.06, "neighbours_left_behind": 9, "other_atoms_that_moved_over_1_Å": [], "band": [[0.0, 0.0], [0.3, 0.33], [0.8, 1.2], [1.3, 1.69], [2.0, 0.74], [2.6, -0.77], [3.1, -1.41]], "moved_with_spin": false, "rise_in_the_cell's_pressure_from_start_to_top_GPa": 0.47, "estimated_change_at_a_relaxed_volume_eV": {"barrier": 0.01}}}, {"hop": 4, "cell": 3, "between_sites_of": "Zr", "barrier_eV": {"r²SCAN": 1.22, "PBEsol": 1.04, "RPBE": 1.19}, "end_over_start_eV": {"r²SCAN": -0.31, "PBEsol": -0.53, "RPBE": -0.34}, "substitution_energy_eV": {"r²SCAN": -0.07, "PBEsol": -0.03, "RPBE": 0.01}, "binding_to_the_vacancy_eV": {"r²SCAN": -0.02, "PBEsol": -0.01, "RPBE": 0.0}, "activation_over_the_host's_own_atom_eV": {"r²SCAN": 0.39, "PBEsol": 0.3, "RPBE": 0.28}, "barrier_of_the_host's_own_atom_eV": {"r²SCAN": 0.85, "PBEsol": 0.74, "RPBE": 0.92}, "vacancy's_formation_energy_with_no_guest_eV": {"r²SCAN": 3.72, "PBEsol": 4.1, "RPBE": 3.45}, "log10_of_the_hop's_rate_per_s": {"100 °C": {"r²SCAN": -3.5, "PBEsol": -1.1, "RPBE": -3.2, "spread": 2.4}, "400 °C": {"r²SCAN": 4.0, "PBEsol": 5.4, "RPBE": 4.2, "spread": 1.4}}, "in_r²SCAN": {"with_no_vacancy": {"distance_from_the_site_Å": 0.1, "neighbours": {"B": {"count": 9, "shortest_Å": 2.25, "mean_Å": 2.44}, "Zr": {"count": 7, "shortest_Å": 2.99, "mean_Å": 3.26}}, "charge_e": 1.49, "volume_Å³": 13.1, "moment_μB": 0.0}, "at_the_start": {"neighbours": {"B": {"count": 9, "shortest_Å": 2.24, "mean_Å": 2.45}, "Zr": {"count": 6, "shortest_Å": 2.99, "mean_Å": 3.27}}, "charge_e": null, "moment_μB": 0.0, "atoms_near": "B 0.16 0.29 2.21; B -1.38 0.90 1.62; B 0.34 -0.44 -2.31; B -1.29 0.24 -2.01; B 1.68 0.51 -1.67; B 0.09 -2.38 0.59; B 0.97 -1.50 1.73; B -2.51 -0.21 0.71; B 2.69 0.59 -0.35; Zr 2.03 -1.92 -1.03; Zr -1.09 -2.43 -1.54; Zr -2.45 2.16 -0.45; Zr 0.04 2.22 -2.48; Zr -1.41 -1.59 2.66; Zr 2.78 0.20 2.12; B -1.64 2.58 1.89"}, "at_the_top": {"neighbours": {"B": {"count": 7, "shortest_Å": 2.29, "mean_Å": 2.55}, "Zr": {"count": 5, "shortest_Å": 2.91, "mean_Å": 3.33}}, "charge_e": 1.68, "volume_Å³": 15.9, "moment_μB": 0.0, "atoms_near": "B -0.17 -1.17 1.96; B 1.38 -0.67 -1.79; B -1.87 -0.58 1.44; B 2.42 -0.61 -0.48; B -0.03 -1.57 -2.21; B -1.64 -0.94 -1.97; B -1.92 1.18 1.65; Zr -0.34 1.00 -2.71; B -1.53 2.62 0.62; Zr -2.93 0.83 -0.64; B -2.75 -1.63 0.26; B 0.63 -2.80 1.57; B -1.49 2.68 -1.26; Zr 2.44 -1.08 1.99; B 3.35 0.55 0.40"}, "moving_most_across_the_top": "the guest", "at_the_end": {"neighbours": {"B": {"count": 11, "shortest_Å": 2.46, "mean_Å": 2.76}, "Zr": {"count": 7, "shortest_Å": 3.39, "mean_Å": 3.56}}, "charge_e": 1.79, "volume_Å³": 15.5, "moment_μB": 0.0}, "jump_Å": 3.07, "neighbours_left_behind": 9, "other_atoms_that_moved_over_1_Å": [], "band": [[0.0, 0.0], [0.1, 0.1], [0.7, 0.88], [1.3, 1.25], [2.0, 0.91], [2.4, 0.15], [2.9, -0.27], [3.1, -0.36]], "moved_with_spin": false, "rise_in_the_cell's_pressure_from_start_to_top_GPa": -1.09, "estimated_change_at_a_relaxed_volume_eV": {"barrier": -0.01}}}], "run_times": ["r²SCAN relaxations and elastic bands in our DFT code, for a hop into a vacancy, 4 runs (119 atoms): 21 to 36 s each on one H200.", "searches for lower electronic states, and single points in r²SCAN, PBEsol and RPBE, in our DFT code, 5 runs (119 to 120 atoms): 20 to 60 s each on one H200.", "a search for paths on the learned potential PET-MAD-S 1.6, 4 runs (119 atoms): 617 to 757 s each on 4 vCPUs (AMD EPYC, Intel Xeon).", "r²SCAN relaxations and elastic bands in our DFT code, for a hop into a vacancy, 4 runs (119 atoms): 21 to 26 s each on one H100.", "searches for lower electronic states, and single points in r²SCAN, PBEsol and RPBE, in our DFT code, 10 runs (119 to 120 atoms): 23 to 81 s each on one H100.", "r²SCAN relaxations in our DFT code, of a guest on the host's site, 4 runs (120 atoms): 65 to 138 s each on 8 vCPUs (AMD EPYC 9755).", "r²SCAN relaxation of an element's crystal in our DFT code, 2 runs (2 atoms): 12 to 15 s each on 8 vCPUs (AMD EPYC).", "PBEsol relaxation of an element's crystal in our DFT code, 2 runs (2 atoms): 8 to 10 s each on 8 vCPUs (AMD EPYC).", "RPBE relaxation of an element's crystal in our DFT code, 2 runs (2 atoms): 9 to 11 s each on 8 vCPUs (AMD EPYC)."]}